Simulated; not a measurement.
{"formula": "FeSbS", "space_group": "P2_1/c", "property": "refractive index and optical absorption", "method": {"name": "r²SCAN by independent particles, moved to HSE06's gap, without excitons, local fields, phonons or spin–orbit coupling", "program": "dft", "known_error": "In our tests on 54 crystals with direct gaps over 1.2 eV, it missed the refractive index measured below the gap by 3% on average, while Abbe numbers were about a quarter too high, and absorption near the edge was often only half the measured."}, "notes": ["If p, d or f levels of Sb form a band edge, spin–orbit coupling mixes them, which can brighten a weak or forbidden transition, though not one that parity forbids, and can shrink the spread between polarisations.", "The onsets share the error of HSE06's gap. In our tests on eight compounds of Cr, Fe, Co or Ni without moments, HSE06's gap was always wider than the measured one, by 0.5 to 2.3 eV, about as much as it lay above plain r²SCAN's.", "Coordinates of k are in the reciprocal axes of the conventional cell."], "caution": "Some of these results are doubtful; see the notes after them.", "structure": {"cell": {"a": 6.018, "b": 5.908, "c": 5.996, "beta": 112.19}, "sites": [["Fe", "4e", 0.1986, 0.0169, 0.1972], ["Sb", "4e", 0.3527, 0.6319, 0.1305], ["S", "4e", 0.1415, 0.137, 0.8288]], "relaxed_in": "r²SCAN", "starting_structure": "a measured one from the Crystallography Open Database"}, "values": {"refractive_index_at_long_wavelengths": 4.19, "electronic_permittivity": 17.6, "refractive_index_at_589_nm": 5.09, "refractive_index_at_589_nm_by_polarisation": {"along b": 4.83, "nearly perpendicular to the ab plane": 5.13, "at 6° from a": 5.32}, "birefringence_at_long_wavelengths": 0.05, "birefringence_at_589_nm": 0.491, "abbe_number": null, "onset_of_direct_absorption_at_1_per_μm_eV": 1.75, "onset_above_band_gap_eV": 0.43, "onset_of_direct_absorption_at_10_per_μm_eV": 1.86, "direct_absorption_at_589_nm_per_μm": 20, "efficiency_of_an_ideal_solar_cell_0.5_μm_thick_by_direct_absorption_percent": 20.1}, "ground_state": {"method": "r²SCAN", "program": "dft", "energy_above_hull_meV_per_atom": 114, "magnetic_order": "none"}, "notes_on_the_results": {"notes": ["Every transition is moved up by 0.80 eV, which makes the least direct gap 1.67 eV, as in HSE06. The band gap in HSE06 is 1.31 eV, and without phonons nothing is absorbed between the two.", "The transition across r²SCAN's least direct gap, at the zone-boundary point k = (0.5, 0, 0), is weak: its Kane energy 2|p|²/m is 0.11 eV, as a mean over polarisations. The first transition at that point whose mean Kane energy is 1 eV or more lies 1.08 eV higher.", "Some polarisation reaches 1 per μm at 1.69 eV, and at 1.81 eV all of them do, a spread of 0.12 eV. The first polarisation lies at 10° from c and the last perpendicular to the bc plane, 79° apart.", "Up to 9 eV, the mean ε₂, smoothed, has a peak of 27 at 3.2 eV.", "Light of 589 nm lies above the direct gap, so the index there is the real part of a complex one, which we haven't tested and which can change fast with the wavelength. The mean index doesn't rise from 656 nm to 486, where it is 5.63 and 5.39, so it has no Abbe number.", "Sunlight (AM1.5G) offers 35.6 mA/cm² above the band gap of 1.31 eV, of which a film 500 nm thick on a mirror, with no reflection at its front, absorbs 21.7 by direct transitions. With only the radiative loss of a perfect absorber with that gap, a film's efficiency would be 20.1%. With so indirect a gap a real film also absorbs with a phonon's help, as silicon does, and could be far more efficient.", "If this gap lies between the filled and the empty d levels of Fe, HSE06 may overstate it, since in pyrite it sets such levels over 1 eV farther apart than GW does (Zhang and Jiang, 2021, Front. Chem. 9, 747972). The onsets would then be too high, and the index too low.", "The remaining notes are on the crystal's structure and ground state.", "Without spin–orbit coupling, a narrow gap in r²SCAN of a compound of Sb, Te, Hg or Tl can be too wide as well as too narrow."]}, "run_times": {"this_property": ["HSE06 single point with band energies (12 atoms, 80 k-points, bands at 4 k-points): 42 s on 16 vCPUs (AMD EPYC).", "HSE06 single point (12 atoms, 80 k-points): 57 s on 16 vCPUs (AMD EPYC).", "r²SCAN single point with independent-particle optics, 2 runs (12 atoms, 180 k-points): 30 s (1 k-point for the optics, 37 empty bands) and 12 min (61 empty bands) on 4 vCPUs (AMD EPYC).", "Together these used 75 vCPU-minutes."]}}